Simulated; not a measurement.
{"formula": "Ti2GeSi", "space_group": "P2_1/m", "property": "band gap", "method": {"name": "HSE06, without phonons or spin–orbit coupling", "program": "dft", "known_error": "In our tests HSE06 closed several narrow gaps, of up to 0.3 eV, and an optical one of 0.75 eV. A zero can also be false where the real crystal has a lower symmetry."}, "structure": {"cell": {"a": 5.04, "b": 3.675, "c": 6.623, "beta": 90.23}, "sites": [["Ti", "2e", 0.126, 0.25, 0.1672], ["Ti", "2e", 0.3637, 0.25, 0.6872], ["Ge", "2e", 0.8379, 0.25, 0.5505], ["Si", "2e", 0.6421, 0.25, 0.043]], "relaxed_in": "r²SCAN", "starting_structure": "an ordered model of a disordered alloy, made by putting other elements into a structure from the Materials Project or the Crystallography Open Database and relaxing it with the learned potential PET-OMat"}, "values": {"band_gap_eV": 0.0}, "ground_state": {"method": "r²SCAN", "program": "dft", "energy_above_hull_meV_per_atom": 15, "band_gap_eV": 0.0, "magnetic_order": "none"}, "notes_on_the_results": {"notes": ["The valence and conduction bands overlap, by at least 0.47 eV."]}, "run_times": {"this_property": ["HSE06 single point with band energies (8 atoms, 128 k-points, bands at 11 k-points): 2.2 min on 16 vCPUs (AMD EPYC)."]}}